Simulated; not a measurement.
{"formula": "YbMo2Al4", "space_group": "I4/mmm", "property": "relaxed structure and formation energy", "method": {"name": "r²SCAN", "program": "dft", "known_error": "On alloys and other crystals with few anions or none in our tests, it missed measured formation enthalpies by 0.05 eV per atom and volumes by 1.5% on average."}, "notes": ["A learned potential took the relaxation's first steps, and DFT finished it. No distortion of lower symmetry was looked for, except any that an order of spins or orbitals brings, so the crystal may be unstable against one.", "The hull is built from a list of measured and predicted phases of these elements, in the same method. Most of those were relaxed by a learned potential and then loosely by DFT, which in a few left the potential's cell as it was.", "In our tests the cohesive energies of 22 transition metals missed by 0.4 eV per atom on average, and a compound carries its elements' errors in proportion.", "The states at the Fermi level are averaged over about 0.1 eV.", "The formation energy is relative to fcc Yb, bcc Mo and fcc Al.", "Our list of phases has no other structure of this formula, so none was compared.", "r²SCAN binds trivalent Yb too weakly, by about 0.6 eV for each Yb atom beyond its usual error, and divalent YbCl₂ by 0.4, in our tests against measurement. It also puts Yb's filled 4f levels too high, which narrows the gap of a compound of divalent Yb or closes it."], "caution": "Some of these results are doubtful; see the notes after them.", "structure": {"cell": {"a": 6.71, "c": 5.309}, "sites": [["Yb", "2a", 0, 0, 0], ["Mo", "4d", 0, 0.5, 0.25], ["Al", "8h", 0.3051, 0.3051, 0]], "relaxed_in": "r²SCAN", "before_relaxation": {"source": "a calculated one from the Materials Project", "space_group": "I4/mmm", "cell": {"a": 6.77, "c": 5.341}, "sites": [["Yb", "2a", 0, 0, 0], ["Mo", "4d", 0, 0.5, 0.25], ["Al", "8h", 0.3044, 0.3044, 0]]}}, "values": {"formation_energy_eV_per_atom": -0.367, "energy_above_hull_meV_per_atom": 25, "cohesive_energy_eV_per_atom": 4.32, "band_gap_eV": 0.0, "states_at_fermi_level_per_eV_per_atom": 0.99, "unenhanced_sommerfeld_coefficient_mJ_per_K2_per_mol_of_atoms": 2.33, "density_g_per_cm3": 6.57, "volume_Å3_per_atom": 17.08, "magnetic_order": "antiferromagnetic", "kind_of_order_is_decided_in_this_method": false, "net_moment_μB_per_formula_unit": 0.0, "dimensions_of_bonding": 3, "is_polar": false, "nearest_neighbours_Å": {"Al–Al": 2.62, "Mo–Mo": 2.65, "Yb–Al": 2.9}, "neighbours": {"Yb": "12 Al (4 at 2.90 and 8 at 3.24 Å)", "Mo": "2 Mo at 2.65 Å and 8 Al at 2.77 Å", "Al": "4 Al (2 at 2.62 and 2 at 2.85 Å), 4 Mo at 2.77 Å and 3 Yb (1 at 2.90 and 2 at 3.24 Å)"}, "shortest_distances_of_other_pairs_Å": {"Yb–Mo": 3.61}, "lowest_mixture_of_other_formulas": [{"formula": "YbAl2", "space_group": "Fd-3m", "share_of_atoms": 0.429, "formation_energy_eV_per_atom": -0.492, "structure_is_from": "the Materials Project"}, {"formula": "Mo3Al8", "space_group": "C2/m", "share_of_atoms": 0.299, "formation_energy_eV_per_atom": -0.372, "structure_is_from": "the Materials Project"}, {"formula": "Mo3Al", "space_group": "Pm-3n", "share_of_atoms": 0.272, "formation_energy_eV_per_atom": -0.257, "structure_is_from": "the Materials Project"}], "energy_above_that_mixture_meV_per_atom": 25}, "notes_on_the_results": {"notes": ["The relaxed crystal is itself among the listed phases, one from the Materials Project, and the Materials Project or the COD lists a sample in its space group.", "The magnetic order is undecided, since the lowest states are too close to rank with confidence. DFT often gives a metal weak moments that the real one lacks, so this one's may not be real.", "Its bands and formation energy have no values with spin–orbit coupling, since the further runs for that didn't find the crystal's magnetic state again. Those runs have no gap, with the coupling or without it."]}, "run_times": {"relaxation_and_ground_state": ["The learned potential PET-MAD, first guess at the structure, which DFT may not use (7 atoms): 10 s on 4 vCPUs (AMD EPYC).", "r²SCAN single point, 11 runs: from 7 s (7 atoms, 256 k-points, light settings) to 4.2 min (14 atoms, 128 k-points, spin-polarised, light settings) on 4 vCPUs (AMD EPYC), summing to 13 min.", "r²SCAN single point, 2 runs (14 atoms, spin-polarised): 41 s (128 k-points, light settings) and 2.5 min (360 k-points) on 16 vCPUs (AMD EPYC).", "r²SCAN relaxation (7 atoms, 7×7×7 k-mesh, 6 steps): 47 s on 4 vCPUs (AMD EPYC).", "r²SCAN relaxation, 2 runs (7 atoms, 720 k-points, 4 steps): 17 s and 83 s (spin-polarised) on 16 vCPUs (AMD EPYC).", "r²SCAN single point with band energies (14 atoms, 360 k-points, bands at 210 k-points, spin-polarised): 2.3 min on 16 vCPUs (AMD EPYC).", "r²SCAN single point with density of states (14 atoms, 108 k-points, 864-point k-mesh for the density of states, spin-polarised): 83 s on 16 vCPUs (AMD EPYC).", "r²SCAN+SOC single point with density of states (14 atoms, 108 k-points, 864-point k-mesh for the density of states): 8.0 min on 16 vCPUs (AMD EPYC).", "Together these used 5.4 vCPU-hours."]}}